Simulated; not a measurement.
{"formula": "Yb2Be2NiSi2O10", "space_group": "P2_1/c", "property": "electronic permittivity and Born charges", "method": {"name": "HSE06 perturbation theory, with the ions held, on the structure from r²SCAN+U (U = 2.4 eV on Ni), in its magnetic order", "program": "dft", "known_error": "In our tests of HSE06 on 15 magnetic insulators, beside four in which it gave no value or didn't finish, the electronic permittivity was typically 6% from the measured one, and no crystal's mean error was much over 10%, except in two compounds of Eu, whose values were 20 and 51% too high."}, "notes": ["The indices and the reflectance, at normal incidence, hold well below the gap and above the vibrations, and the polarisability is by Clausius and Mossotti's relation. A single permittivity is a mean over directions, and the single index and the reflectance follow from the mean electronic permittivity. The principal indices are listed lowest first, and the birefringence is their spread.", "Tensors have x along a and y in the plane of a and b, and a Born tensor is that of the atom at its site's listed position, with a row for each direction of the field. An element's sites are numbered in the structure's order.", "The structure's stability wasn't tested in HSE06.", "The values leave out spin–orbit coupling.", "The remaining notes are on the crystal's structure and ground state.", "r²SCAN binds trivalent Yb too weakly, by about 0.6 eV for each Yb atom beyond its usual error, and divalent YbCl₂ by 0.4, in our tests against measurement. It also puts Yb's filled 4f levels too high, which narrows the gap of a compound of divalent Yb or closes it.", "Beside the open 4f shell of trivalent Ce, Eu or Yb, the gap in r²SCAN+U usually opens at the 4f levels, and was 4 to 8 times too narrow in our tests on five oxides.", "r²SCAN+U can choose the wrong magnetic order, or give one to a crystal that really has none."], "caution": "Some of these results are doubtful; see the notes after them.", "values": {"electronic_permittivity": 3.37, "refractive_index": 1.84, "principal_refractive_indices": [1.822, 1.832, 1.855], "birefringence": 0.033, "reflectance_below_the_gap": 0.087, "electronic_polarisability_Å3_per_formula_unit": 18.0, "electronic_permittivity_tensor": [[3.32, 0, 0], [0, 3.35, 0], [0, 0, 3.44]], "born_charges_e": [{"site": "Yb", "mean": 3.78, "tensor": [[3.42, 0.18, 0.16], [-0.02, 3.9, 0.14], [0.09, 0.14, 4.02]]}, {"site": "Be", "mean": 1.79, "tensor": [[2.01, 0.08, -0.07], [0.01, 1.6, -0.05], [0.01, -0.06, 1.75]]}, {"site": "Ni", "mean": 2.02, "tensor": [[2.19, 0.11, -0.22], [0.03, 1.74, -0.17], [-0.09, -0.2, 2.12]]}, {"site": "Si", "mean": 3.44, "tensor": [[3.59, 0.04, 0.14], [0.03, 3.42, -0.02], [0.01, 0.01, 3.31]]}, {"site": "O1", "mean": -2.05, "tensor": [[-2.13, -0.02, 0.01], [-0.06, -2.01, 0.12], [-0.04, 0.13, -2.01]]}, {"site": "O2", "mean": -2.05, "tensor": [[-2.05, -0.41, 0.18], [-0.48, -1.96, -0.07], [0.25, -0.08, -2.14]]}, {"site": "O3", "mean": -1.97, "tensor": [[-2.04, -0.08, -0.35], [-0.07, -1.87, -0.16], [-0.31, -0.14, -2.01]]}, {"site": "O4", "mean": -1.98, "tensor": [[-1.94, -0.23, -0.18], [-0.27, -2.12, -0.17], [-0.16, -0.14, -1.87]]}, {"site": "O5", "mean": -1.97, "tensor": [[-1.94, -0.2, 0.22], [-0.19, -1.84, 0.17], [0.2, 0.15, -2.13]]}]}, "structure": {"cell": {"a": 4.677, "b": 7.387, "c": 9.866, "beta": 89.9}, "sites": [["Yb", "4e", -0.0005, 0.1062, 0.3271], ["Be", "4e", 0.4589, 0.0863, 0.8363], ["Ni", "2a", 0, 0, 0], ["Si", "4e", 0.5159, 0.2185, 0.577], ["O", "4e", 0.2055, 0.5895, 0.669], ["O", "4e", 0.2424, 0.5796, 0.9741], ["O", "4e", 0.3096, 0.2095, 0.9545], ["O", "4e", 0.3016, 0.6096, 0.3616], ["O", "4e", 0.3023, 0.1542, 0.698]], "relaxed_in": "r²SCAN+U (U = 2.4 eV on Ni)", "starting_structure": "a calculated one from the Materials Project"}, "ground_state": {"method": "r²SCAN+U", "program": "dft", "energy_above_hull_meV_per_atom": 0, "magnetic_order": "ferrimagnetic"}, "notes_on_the_results": {"notes": ["Where the gap without exact exchange is narrow or closed, as it is here, HSE06's electronic permittivity can be far off.", "The remaining notes are on the crystal's structure and ground state.", "The ground state's band edges weren't searched for again with spin–orbit coupling, so its gap with that may be too wide."]}, "run_times": {"this_property": ["HSE06 single point (34 atoms, 30 k-points, spin-polarised): 48 min on 16 vCPUs (Intel Xeon).", "HSE06 DFPT permittivity and Born charges with their ground state (34 atoms, 30 k-points, spin-polarised): 55 min on 32 vCPUs (AMD EPYC).", "Together these used 42 vCPU-hours."]}}